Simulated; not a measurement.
{"material": "amorphous ScYO₃ on GaN", "family": "amorphous insulators on GaN and silicon carbide", "design": {"channel": "GaN", "host": "Y", "guest": "Sc", "share": 0.5, "nitrogen": 0}, "what": "one periodic stack of amorphous ScYO₃ and GaN(0001), with two interfaces", "formula": "Ga120Sc21Y21H18N120O72", "method": "Quenched from the melt with the learned potential PET-MAD, and partly relaxed in r²SCAN with the channel's inner planes held. The barriers use this stack's line-up, HSE06 edges for the channel, and dielectric-dependent PBE0 edges for the vibrating glass. The channel is two mirrored halves, whose backs are capped with hydrogen and face each other across a gap.", "check_against_measurements": {"summary": "Barriers for holes were compared with 18 photoemission values from three groups, mostly of simple oxides on GaN. A change of insulator within one group's values was 0.63 eV off, against 1.03 eV for predicting no change, but among the metal oxides alone it was hardly better than predicting no change. Barriers for electrons failed the same check (1.6 eV off, no better than no change), and oxynitrides, the interface's own dipole and the other properties are unchecked.", "properties": {"barrier for holes": {"bar": "missed, with an error in a change of 0.63 eV, where 0.5 was allowed and predicting no change gives 1.03", "least_change_taken_as_resolved": "0.65 eV"}}, "failed": {"barrier for electrons": "an error in a change of 1.63 eV, against a bar of 0.50 and 1.60 for predicting no change"}}, "known_limit": "Against 12 measured cases on GaN and SiC, ten of this method's conduction edges were within about 0.8 eV, as often high as low. MgO's was about 3 eV too low, and that of an oxide of Al and Ti 1.5 eV too high. So a change in the barrier for electrons between insulators was no better than predicting none.", "caveats": ["By our own rule, a cell is partly crystallised if its cations' strongest Bragg peak is over half a perfect crystal's. Glassy ones have 0.15 to 0.4 of it, and some lie between.", "The hybrid's gaps of these glasses can miss those of real films by about 2 eV either way. Silica's is 9.9 eV against a measured 8.9 (Afanas'ev and Stesmans, 2000), and MgO's barriers on GaN are 2.3 eV for holes and 0.1 for electrons, against a measured 1.2 and 2.8 (Supardan and colleagues, 2019)."], "quench_ps": 13.8, "partly_crystallised": false, "strongest_bragg_peak_of_the_cations": 0.372, "barriers_ev": {"electrons": 0.987, "holes": 1.741}, "r2scan_gap_at_one_k_point_ev": 2.409, "largest_force_left_ev_angstrom": 0.029, "structure_from_learned_potential": {"lattice_angstrom": [[9.567, 5.524, 0.0], [-9.567, 5.524, 0.0], [0.0, 0.0, 45.213]], "sites_fractional": [["Ga", 1.0, 0.4996, 0.6217], ["Ga", 0.1686, 0.832, 0.6197], ["Ga", 0.0005, 0.0012, 0.6197], ["Ga", 0.1678, 0.3334, 0.6211], ["Ga", 0.334, 0.6657, 0.6216], ["Ga", 0.3304, 0.1682, 0.6185], ["Ga", 0.5048, 0.5017, 0.6229], ["Ga", 0.6677, 0.8325, 0.6207], ["Ga", 0.499, 0.0041, 0.619], ["Ga", 0.6676, 0.3335, 0.6204], ["Ga", 0.8338, 0.6659, 0.6216], ["Ga", 0.8333, 0.1671, 0.6204], ["N", 0.1667, 0.6636, 0.6063], ["N", 0.3308, 0.0005, 0.6055], ["N", 0.1642, 0.1684, 0.6052], ["N", 0.3362, 0.4993, 0.6075], ["N", 0.4998, 0.8338, 0.6071], ["N", 0.5016, 0.3357, 0.6064], ["N", 0.6688, 0.667, 0.6067], ["N", 0.833, 0.0002, 0.6064], ["N", 0.6694, 0.1692, 0.6055], ["N", 0.8352, 0.501, 0.607], ["N", 0.9998, 0.8321, 0.6065], ["N", 0.0012, 0.3343, 0.607], ["Ga", 0.1667, 0.6657, 0.5634], ["Ga", 0.3328, 0.9998, 0.5627], ["Ga", 0.1661, 0.1671, 0.5627], ["Ga", 0.3341, 0.4998, 0.564], ["Ga", 0.4998, 0.833, 0.5636], ["Ga", 0.5006, 0.3345, 0.5634], ["Ga", 0.6668, 0.6664, 0.5636], ["Ga", 0.8333, 0.0001, 0.5632], ["Ga", 0.6675, 0.1675, 0.5628], ["Ga", 0.8339, 0.5004, 0.5636], ["Ga", 0.9996, 0.8328, 0.5634], ["Ga", 0.0005, 0.3338, 0.5636], ["N", 0.0, 0.5, 0.549], ["N", 0.1667, 0.8333, 0.549], ["N", 0.0, 0.0, 0.549], ["N", 0.1667, 0.3333, 0.549], ["N", 0.3333, 0.6667, 0.549], ["N", 0.3333, 0.1667, 0.549], ["N", 0.5, 0.5, 0.549], ["N", 0.6667, 0.8333, 0.549], ["N", 0.5, 0.0, 0.549], ["N", 0.6667, 0.3333, 0.549], ["N", 0.8333, 0.6667, 0.549], ["N", 0.8333, 0.1667, 0.549], ["Ga", 0.0, 0.5, 0.5057], ["Ga", 0.1667, 0.8333, 0.5057], ["Ga", 0.0, 0.0, 0.5057], ["Ga", 0.1667, 0.3333, 0.5057], ["Ga", 0.3333, 0.6667, 0.5057], ["Ga", 0.3333, 0.1667, 0.5057], ["Ga", 0.5, 0.5, 0.5057], ["Ga", 0.6667, 0.8333, 0.5057], ["Ga", 0.5, 0.0, 0.5057], ["Ga", 0.6667, 0.3333, 0.5057], ["Ga", 0.8333, 0.6667, 0.5057], ["Ga", 0.8333, 0.1667, 0.5057], ["N", 0.1667, 0.6667, 0.4915], ["N", 0.3333, 1.0, 0.4915], ["N", 0.1667, 0.1667, 0.4915], ["N", 0.3333, 0.5, 0.4915], ["N", 0.5, 0.8333, 0.4915], ["N", 0.5, 0.3333, 0.4915], ["N", 0.6667, 0.6667, 0.4915], ["N", 0.8333, 1.0, 0.4915], ["N", 0.6667, 0.1667, 0.4915], ["N", 0.8333, 0.5, 0.4915], ["N", 0.0, 0.8333, 0.4915], ["N", 1.0, 0.3333, 0.4915], ["Ga", 0.1667, 0.6667, 0.4482], ["Ga", 0.3333, 1.0, 0.4482], ["Ga", 0.1667, 0.1667, 0.4482], ["Ga", 0.3333, 0.5, 0.4482], ["Ga", 0.5, 0.8333, 0.4482], ["Ga", 0.5, 0.3333, 0.4482], ["Ga", 0.6667, 0.6667, 0.4482], ["Ga", 0.8333, 1.0, 0.4482], ["Ga", 0.6667, 0.1667, 0.4482], ["Ga", 0.8333, 0.5, 0.4482], ["Ga", 0.0, 0.8333, 0.4482], ["Ga", 1.0, 0.3333, 0.4482], ["N", 0.0, 0.5, 0.4341], ["N", 0.1667, 0.8333, 0.4341], ["N", 0.0, 0.0, 0.4341], ["N", 0.1667, 0.3333, 0.4341], ["N", 0.3333, 0.6667, 0.4341], ["N", 0.3333, 0.1667, 0.4341], ["N", 0.5, 0.5, 0.4341], ["N", 0.6667, 0.8333, 0.4341], ["N", 0.5, 0.0, 0.4341], ["N", 0.6667, 0.3333, 0.4341], ["N", 0.8333, 0.6667, 0.4341], ["N", 0.8333, 0.1667, 0.4341], ["Ga", 0.0, 0.5, 0.3908], ["Ga", 0.1667, 0.8333, 0.3908], ["Ga", 0.0, 0.0, 0.3908], ["Ga", 0.1667, 0.3333, 0.3908], ["Ga", 0.3333, 0.6667, 0.3908], ["Ga", 0.3333, 0.1667, 0.3908], ["Ga", 0.5, 0.5, 0.3908], ["Ga", 0.6667, 0.8333, 0.3908], ["Ga", 0.5, 0.0, 0.3908], ["Ga", 0.6667, 0.3333, 0.3908], ["Ga", 0.8333, 0.6667, 0.3908], ["Ga", 0.8333, 0.1667, 0.3908], ["N", 0.1667, 0.6667, 0.3766], ["N", 0.3333, 1.0, 0.3766], ["N", 0.1667, 0.1667, 0.3766], ["N", 0.3333, 0.5, 0.3766], ["N", 0.5, 0.8333, 0.3766], ["N", 0.5, 0.3333, 0.3766], ["N", 0.6667, 0.6667, 0.3766], ["N", 0.8333, 1.0, 0.3766], ["N", 0.6667, 0.1667, 0.3766], ["N", 0.8333, 0.5, 0.3766], ["N", 0.0, 0.8333, 0.3766], ["N", 1.0, 0.3333, 0.3766], ["H", 0.3333, 1.0, 0.3541], ["H", 0.1667, 0.1667, 0.3541], ["H", 0.3333, 0.5, 0.3541], ["H", 0.5, 0.8333, 0.3541], ["H", 0.6667, 0.6667, 0.3541], ["H", 0.6667, 0.1667, 0.3541], ["H", 0.8333, 0.5, 0.3541], ["H", 0.0, 0.8333, 0.3541], ["H", 1.0, 0.3333, 0.3541], ["Ga", 0.9926, 0.4941, 0.0006], ["Ga", 0.1713, 0.8257, 0.996], ["Ga", 0.0039, 0.0022, 0.9979], ["Ga", 0.169, 0.3411, 0.9987], ["Ga", 0.3385, 0.6701, 0.0014], ["Ga", 0.333, 0.1604, 0.999], ["Ga", 0.498, 0.4965, 0.9999], ["Ga", 0.6651, 0.8308, 0.0009], ["Ga", 0.5093, 0.0045, 0.996], ["Ga", 0.6609, 0.3331, 0.0017], ["Ga", 0.8349, 0.6672, 0.0075], ["Ga", 0.8376, 0.1668, 0.9984], ["N", 0.1643, 0.6608, 0.0136], ["N", 0.3356, 0.9937, 0.0125], ["N", 0.1684, 0.1699, 0.0128], ["N", 0.3357, 0.5014, 0.0146], ["N", 0.5029, 0.8374, 0.0147], ["N", 0.4937, 0.3302, 0.015], ["N", 0.6657, 0.6633, 0.0148], ["N", 0.8357, 0.9983, 0.013], ["N", 0.6728, 0.1709, 0.0138], ["N", 0.8307, 0.4992, 0.0157], ["N", 0.0054, 0.8347, 0.0125], ["N", 0.9998, 0.3318, 0.0145], ["Ga", 0.1663, 0.6664, 0.0568], ["Ga", 0.3346, 0.9989, 0.056], ["Ga", 0.1677, 0.1679, 0.0564], ["Ga", 0.333, 0.4996, 0.0574], ["Ga", 0.5001, 0.8348, 0.0573], ["Ga", 0.4985, 0.3326, 0.0576], ["Ga", 0.6647, 0.666, 0.0583], ["Ga", 0.8342, 0.0006, 0.0566], ["Ga", 0.6673, 0.1661, 0.0567], ["Ga", 0.8331, 0.4982, 0.0587], ["Ga", 0.0036, 0.8362, 0.0573], ["Ga", 1.0, 0.3325, 0.0572], ["N", 0.0, 0.5, 0.0716], ["N", 0.1667, 0.8333, 0.0716], ["N", 0.0, 0.0, 0.0716], ["N", 0.1667, 0.3333, 0.0716], ["N", 0.3333, 0.6667, 0.0716], ["N", 0.3333, 0.1667, 0.0716], ["N", 0.5, 0.5, 0.0716], ["N", 0.6667, 0.8333, 0.0716], ["N", 0.5, 0.0, 0.0716], ["N", 0.6667, 0.3333, 0.0716], ["N", 0.8333, 0.6667, 0.0716], ["N", 0.8333, 0.1667, 0.0716], ["Ga", 0.0, 0.5, 0.1149], ["Ga", 0.1667, 0.8333, 0.1149], ["Ga", 0.0, 0.0, 0.1149], ["Ga", 0.1667, 0.3333, 0.1149], ["Ga", 0.3333, 0.6667, 0.1149], ["Ga", 0.3333, 0.1667, 0.1149], ["Ga", 0.5, 0.5, 0.1149], ["Ga", 0.6667, 0.8333, 0.1149], ["Ga", 0.5, 0.0, 0.1149], ["Ga", 0.6667, 0.3333, 0.1149], ["Ga", 0.8333, 0.6667, 0.1149], ["Ga", 0.8333, 0.1667, 0.1149], ["N", 0.1667, 0.6667, 0.129], ["N", 0.3333, 1.0, 0.129], ["N", 0.1667, 0.1667, 0.129], ["N", 0.3333, 0.5, 0.129], ["N", 0.5, 0.8333, 0.129], ["N", 0.5, 0.3333, 0.129], ["N", 0.6667, 0.6667, 0.129], ["N", 0.8333, 1.0, 0.129], ["N", 0.6667, 0.1667, 0.129], ["N", 0.8333, 0.5, 0.129], ["N", 0.0, 0.8333, 0.129], ["N", 1.0, 0.3333, 0.129], ["Ga", 0.1667, 0.6667, 0.1723], ["Ga", 0.3333, 1.0, 0.1723], ["Ga", 0.1667, 0.1667, 0.1723], ["Ga", 0.3333, 0.5, 0.1723], ["Ga", 0.5, 0.8333, 0.1723], ["Ga", 0.5, 0.3333, 0.1723], ["Ga", 0.6667, 0.6667, 0.1723], ["Ga", 0.8333, 1.0, 0.1723], ["Ga", 0.6667, 0.1667, 0.1723], ["Ga", 0.8333, 0.5, 0.1723], ["Ga", 0.0, 0.8333, 0.1723], ["Ga", 1.0, 0.3333, 0.1723], ["N", 0.0, 0.5, 0.1865], ["N", 0.1667, 0.8333, 0.1865], ["N", 0.0, 0.0, 0.1865], ["N", 0.1667, 0.3333, 0.1865], ["N", 0.3333, 0.6667, 0.1865], ["N", 0.3333, 0.1667, 0.1865], ["N", 0.5, 0.5, 0.1865], ["N", 0.6667, 0.8333, 0.1865], ["N", 0.5, 0.0, 0.1865], ["N", 0.6667, 0.3333, 0.1865], ["N", 0.8333, 0.6667, 0.1865], ["N", 0.8333, 0.1667, 0.1865], ["Ga", 0.0, 0.5, 0.2298], ["Ga", 0.1667, 0.8333, 0.2298], ["Ga", 0.0, 0.0, 0.2298], ["Ga", 0.1667, 0.3333, 0.2298], ["Ga", 0.3333, 0.6667, 0.2298], ["Ga", 0.3333, 0.1667, 0.2298], ["Ga", 0.5, 0.5, 0.2298], ["Ga", 0.6667, 0.8333, 0.2298], ["Ga", 0.5, 0.0, 0.2298], ["Ga", 0.6667, 0.3333, 0.2298], ["Ga", 0.8333, 0.6667, 0.2298], ["Ga", 0.8333, 0.1667, 0.2298], ["N", 0.1667, 0.6667, 0.2439], ["N", 0.3333, 1.0, 0.2439], ["N", 0.1667, 0.1667, 0.2439], ["N", 0.3333, 0.5, 0.2439], ["N", 0.5, 0.8333, 0.2439], ["N", 0.5, 0.3333, 0.2439], ["N", 0.6667, 0.6667, 0.2439], ["N", 0.8333, 1.0, 0.2439], ["N", 0.6667, 0.1667, 0.2439], ["N", 0.8333, 0.5, 0.2439], ["N", 0.0, 0.8333, 0.2439], ["N", 1.0, 0.3333, 0.2439], ["H", 0.3333, 1.0, 0.2665], ["H", 0.1667, 0.1667, 0.2665], ["H", 0.3333, 0.5, 0.2665], ["H", 0.5, 0.8333, 0.2665], ["H", 0.6667, 0.6667, 0.2665], ["H", 0.6667, 0.1667, 0.2665], ["H", 0.8333, 0.5, 0.2665], ["H", 0.0, 0.8333, 0.2665], ["H", 1.0, 0.3333, 0.2665], ["Sc", 0.1459, 0.887, 0.8583], ["O", 0.8369, 0.6669, 0.6634], ["O", 0.6845, 0.1215, 0.8998], ["O", 0.1599, 0.807, 0.6603], ["O", 0.1631, 0.7997, 0.9556], ["Sc", 0.991, 0.3141, 0.6863], ["Sc", 0.8182, 0.3327, 0.8073], ["O", 0.5687, 0.0312, 0.9578], ["O", 0.32, 0.6033, 0.8986], ["O", 0.7224, 0.1789, 0.8384], ["O", 0.644, 0.3512, 0.9622], ["O", 0.6255, 0.7822, 0.9013], ["Y", 0.8664, 0.8861, 0.8743], ["O", 0.3101, 0.1161, 0.7665], ["O", 0.6196, 0.318, 0.7239], ["Y", 0.1683, 0.5341, 0.8612], ["Y", 0.4836, 0.1922, 0.6855], ["O", 0.876, 0.8468, 0.712], ["O", 0.2588, 0.2404, 0.8151], ["O", 0.5251, 0.6675, 0.7163], ["O", 0.6388, 0.2951, 0.785], ["O", 0.9144, 0.8771, 0.7701], ["Y", 0.2973, 0.2251, 0.8666], ["Y", 0.1525, 0.5591, 0.9374], ["O", 0.4896, 0.9055, 0.8407], ["Sc", 0.17, 0.6604, 0.6857], ["O", 0.8613, 0.3078, 0.7211], ["Y", 0.1199, 0.9811, 0.7944], ["O", 0.3499, 0.674, 0.9607], ["O", 0.8095, 0.6008, 0.7807], ["O", 0.0216, 0.0016, 0.66], ["Sc", 0.4913, 0.6579, 0.9376], ["Y", 0.7694, 0.7507, 0.8065], ["Sc", 0.1676, 0.1587, 0.6862], ["O", 0.1295, 0.7916, 0.7729], ["Sc", 0.0463, 0.1717, 0.8191], ["O", 0.9566, 0.4771, 0.9605], ["Y", 0.6734, 0.462, 0.8642], ["O", 0.9077, 0.0709, 0.901], ["O", 0.0575, 0.1484, 0.7732], ["Sc", 0.6373, 0.4487, 0.7566], ["O", 0.5056, 0.0314, 0.6587], ["Sc", 0.2685, 0.2781, 0.7563], ["O", 0.6476, 0.3423, 0.9023], ["O", 0.8303, 0.1842, 0.7809], ["Sc", 0.9938, 0.6396, 0.8081], ["O", 0.2216, 0.2059, 0.9116], ["O", 0.4628, 0.4154, 0.778], ["Sc", 0.3412, 0.8473, 0.8105], ["Sc", 0.912, 0.7256, 0.7435], ["Sc", 0.4329, 0.2209, 0.803], ["O", 0.6664, 0.3385, 0.6611], ["Sc", 0.9011, 0.0018, 0.7384], ["O", 0.7127, 0.9847, 0.7319], ["Y", 0.4718, 0.3284, 0.9324], ["O", 0.4903, 0.4998, 0.9586], ["O", 0.9824, 0.8015, 0.8259], ["O", 0.0193, 0.8379, 0.8926], ["O", 0.0185, 0.6772, 0.7135], ["O", 0.8645, 0.1699, 0.9567], ["Sc", 0.4959, 0.6301, 0.8719], ["O", 0.4752, 0.4494, 0.8861], ["Sc", 0.0045, 0.3073, 0.7533], ["Y", 0.8141, 0.4724, 0.694], ["Y", 0.5053, 0.8053, 0.747], ["O", 0.4995, 0.0351, 0.7161], ["Y", 0.7747, 0.3072, 0.9365], ["O", 0.3389, 0.1444, 0.9587], ["Y", 0.6508, 0.9968, 0.6832], ["O", 0.3003, 0.7549, 0.7244], ["O", 0.3212, 0.1826, 0.6585], ["O", 0.5837, 0.747, 0.7887], ["Y", 0.7014, 0.9796, 0.9322], ["O", 0.0363, 0.3246, 0.8386], ["O", 0.137, 0.4843, 0.7146], ["O", 0.8325, 0.1656, 0.6617], ["O", 0.3247, 0.3071, 0.7144], ["O", 0.735, 0.5839, 0.7229], ["O", 0.006, 0.414, 0.899], ["Y", 0.3494, 0.5016, 0.6917], ["O", 0.218, 0.4303, 0.7659], ["Y", 0.6629, 0.1673, 0.7472], ["O", 0.1595, 0.3699, 0.958], ["Y", 0.2929, 0.9438, 0.7371], ["O", 0.9947, 0.4874, 0.6638], ["Sc", 0.3848, 0.5502, 0.795], ["O", 0.3014, 0.0033, 0.822], ["O", 0.1605, 0.325, 0.6631], ["Y", 0.1782, 0.9738, 0.9302], ["O", 0.0882, 0.0513, 0.8501], ["O", 0.6518, 0.8017, 0.961], ["O", 0.5233, 0.5272, 0.6636], ["O", 0.9918, 0.4771, 0.7797], ["O", 0.5058, 0.2672, 0.8452], ["Sc", 0.0198, 0.8425, 0.6815], ["Sc", 0.0576, 0.1883, 0.9354], ["O", 0.3116, 0.032, 0.8852], ["Y", 0.8786, 0.2205, 0.8747], ["O", 0.6715, 0.8348, 0.6618], ["Sc", 0.6824, 0.6903, 0.6886], ["O", 0.0248, 0.1858, 0.7168], ["O", 0.6904, 0.67, 0.8518], ["O", 0.5, 0.9737, 0.7779], ["O", 0.3541, 0.555, 0.8375], ["O", 0.8399, 0.975, 0.8288], ["O", 0.1737, 0.9974, 0.7088], ["O", 0.0282, 0.017, 0.957], ["Sc", 0.1643, 0.6065, 0.7528], ["O", 0.8592, 0.4877, 0.8361], ["Y", 0.5244, 0.0905, 0.8681], ["Y", 0.6677, 0.9932, 0.8104], ["O", 0.316, 0.6468, 0.6623], ["O", 0.1672, 0.7137, 0.8387], ["O", 0.3213, 0.6887, 0.7824]]}, "structure_after_r2scan": {"lattice_angstrom": [[9.567, 5.524, 0.0], [-9.567, 5.524, 0.0], [0.0, 0.0, 45.213]], "sites_fractional": [["Ga", 0.9989, 0.4992, 0.6217], ["Ga", 0.1677, 0.8316, 0.62], ["Ga", 0.0001, 0.0009, 0.6197], ["Ga", 0.1667, 0.3331, 0.6212], ["Ga", 0.3327, 0.6653, 0.6217], ["Ga", 0.3295, 0.1677, 0.6187], ["Ga", 0.5035, 0.5012, 0.6227], ["Ga", 0.6669, 0.8323, 0.6204], ["Ga", 0.4985, 0.0032, 0.619], ["Ga", 0.6669, 0.3329, 0.6202], ["Ga", 0.8327, 0.6655, 0.6215], ["Ga", 0.8324, 0.1664, 0.6205], ["N", 0.1658, 0.6635, 0.6066], ["N", 0.3302, 0.0001, 0.6058], ["N", 0.1639, 0.1683, 0.6054], ["N", 0.3352, 0.4992, 0.6076], ["N", 0.4987, 0.833, 0.6071], ["N", 0.5006, 0.335, 0.6065], ["N", 0.6678, 0.6665, 0.6067], ["N", 0.8327, 0.0, 0.6064], ["N", 0.6686, 0.1685, 0.6055], ["N", 0.8345, 0.5008, 0.607], ["N", 0.9994, 0.8318, 0.6067], ["N", 0.0003, 0.3339, 0.6072], ["Ga", 0.1665, 0.6659, 0.5635], ["Ga", 0.3327, 0.9999, 0.5628], ["Ga", 0.1661, 0.1672, 0.5628], ["Ga", 0.3339, 0.4998, 0.564], ["Ga", 0.4996, 0.8329, 0.5636], ["Ga", 0.5005, 0.3344, 0.5634], ["Ga", 0.6668, 0.6663, 0.5635], ["Ga", 0.8332, 0.0001, 0.5633], ["Ga", 0.6674, 0.1673, 0.5629], ["Ga", 0.8339, 0.5005, 0.5636], ["Ga", 0.9996, 0.8328, 0.5635], ["Ga", 0.0003, 0.3337, 0.5636], ["N", 0.0, 0.5, 0.549], ["N", 0.1667, 0.8333, 0.549], ["N", 0.0, 0.0, 0.549], ["N", 0.1667, 0.3333, 0.549], ["N", 0.3333, 0.6667, 0.549], ["N", 0.3333, 0.1667, 0.549], ["N", 0.5, 0.5, 0.549], ["N", 0.6667, 0.8333, 0.549], ["N", 0.5, 0.0, 0.549], ["N", 0.6667, 0.3333, 0.549], ["N", 0.8333, 0.6667, 0.549], ["N", 0.8333, 0.1667, 0.549], ["Ga", 0.0, 0.5, 0.5057], ["Ga", 0.1667, 0.8333, 0.5057], ["Ga", 0.0, 0.0, 0.5057], ["Ga", 0.1667, 0.3333, 0.5057], ["Ga", 0.3333, 0.6667, 0.5057], ["Ga", 0.3333, 0.1667, 0.5057], ["Ga", 0.5, 0.5, 0.5057], ["Ga", 0.6667, 0.8333, 0.5057], ["Ga", 0.5, 0.0, 0.5057], ["Ga", 0.6667, 0.3333, 0.5057], ["Ga", 0.8333, 0.6667, 0.5057], ["Ga", 0.8333, 0.1667, 0.5057], ["N", 0.1667, 0.6667, 0.4915], ["N", 0.3333, 1.0, 0.4915], ["N", 0.1667, 0.1667, 0.4915], ["N", 0.3333, 0.5, 0.4915], ["N", 0.5, 0.8333, 0.4915], ["N", 0.5, 0.3333, 0.4915], ["N", 0.6667, 0.6667, 0.4915], ["N", 0.8333, 1.0, 0.4915], ["N", 0.6667, 0.1667, 0.4915], ["N", 0.8333, 0.5, 0.4915], ["N", 0.0, 0.8333, 0.4915], ["N", 1.0, 0.3333, 0.4915], ["Ga", 0.1667, 0.6667, 0.4482], ["Ga", 0.3333, 1.0, 0.4482], ["Ga", 0.1667, 0.1667, 0.4482], ["Ga", 0.3333, 0.5, 0.4482], ["Ga", 0.5, 0.8333, 0.4482], ["Ga", 0.5, 0.3333, 0.4482], ["Ga", 0.6667, 0.6667, 0.4482], ["Ga", 0.8333, 1.0, 0.4482], ["Ga", 0.6667, 0.1667, 0.4482], ["Ga", 0.8333, 0.5, 0.4482], ["Ga", 0.0, 0.8333, 0.4482], ["Ga", 1.0, 0.3333, 0.4482], ["N", 0.0, 0.5, 0.4341], ["N", 0.1667, 0.8333, 0.4341], ["N", 0.0, 0.0, 0.4341], ["N", 0.1667, 0.3333, 0.4341], ["N", 0.3333, 0.6667, 0.4341], ["N", 0.3333, 0.1667, 0.4341], ["N", 0.5, 0.5, 0.4341], ["N", 0.6667, 0.8333, 0.4341], ["N", 0.5, 0.0, 0.4341], ["N", 0.6667, 0.3333, 0.4341], ["N", 0.8333, 0.6667, 0.4341], ["N", 0.8333, 0.1667, 0.4341], ["Ga", 0.0, 0.5, 0.3908], ["Ga", 0.1667, 0.8333, 0.3908], ["Ga", 0.0, 0.0, 0.3908], ["Ga", 0.1667, 0.3333, 0.3908], ["Ga", 0.3333, 0.6667, 0.3908], ["Ga", 0.3333, 0.1667, 0.3908], ["Ga", 0.5, 0.5, 0.3908], ["Ga", 0.6667, 0.8333, 0.3908], ["Ga", 0.5, 0.0, 0.3908], ["Ga", 0.6667, 0.3333, 0.3908], ["Ga", 0.8333, 0.6667, 0.3908], ["Ga", 0.8333, 0.1667, 0.3908], ["N", 0.1667, 0.6667, 0.3766], ["N", 0.3333, 1.0, 0.3766], ["N", 0.1667, 0.1667, 0.3766], ["N", 0.3333, 0.5, 0.3766], ["N", 0.5, 0.8333, 0.3766], ["N", 0.5, 0.3333, 0.3766], ["N", 0.6667, 0.6667, 0.3766], ["N", 0.8333, 1.0, 0.3766], ["N", 0.6667, 0.1667, 0.3766], ["N", 0.8333, 0.5, 0.3766], ["N", 0.0, 0.8333, 0.3766], ["N", 1.0, 0.3333, 0.3766], ["H", 0.3333, 1.0, 0.3541], ["H", 0.1667, 0.1667, 0.3541], ["H", 0.3333, 0.5, 0.3541], ["H", 0.5, 0.8333, 0.3541], ["H", 0.6667, 0.6667, 0.3541], ["H", 0.6667, 0.1667, 0.3541], ["H", 0.8333, 0.5, 0.3541], ["H", 0.0, 0.8333, 0.3541], ["H", 1.0, 0.3333, 0.3541], ["Ga", 0.9935, 0.4965, 0.0008], ["Ga", 0.1706, 0.8278, 0.9963], ["Ga", 0.0031, 0.0035, 0.998], ["Ga", 0.168, 0.3412, 0.9988], ["Ga", 0.3384, 0.6704, 0.0016], ["Ga", 0.3325, 0.1617, 0.999], ["Ga", 0.4978, 0.4973, 0.0002], ["Ga", 0.6653, 0.8322, 0.0009], ["Ga", 0.5057, 0.0023, 0.9965], ["Ga", 0.6605, 0.3328, 0.0014], ["Ga", 0.8343, 0.6676, 0.0072], ["Ga", 0.8361, 0.1684, 0.9985], ["N", 0.165, 0.6628, 0.0137], ["N", 0.3345, 0.9953, 0.0127], ["N", 0.168, 0.1708, 0.0129], ["N", 0.335, 0.5013, 0.0147], ["N", 0.5026, 0.8369, 0.0149], ["N", 0.4941, 0.331, 0.0149], ["N", 0.6654, 0.6643, 0.0148], ["N", 0.8353, 0.0002, 0.0131], ["N", 0.6706, 0.17, 0.0137], ["N", 0.8301, 0.4996, 0.0156], ["N", 0.0044, 0.8358, 0.0126], ["N", 0.9992, 0.333, 0.0145], ["Ga", 0.1666, 0.6667, 0.0569], ["Ga", 0.3344, 0.9992, 0.0561], ["Ga", 0.1676, 0.1682, 0.0564], ["Ga", 0.3328, 0.4996, 0.0574], ["Ga", 0.5001, 0.8348, 0.0574], ["Ga", 0.4984, 0.3326, 0.0575], ["Ga", 0.6647, 0.6662, 0.0583], ["Ga", 0.8341, 0.0009, 0.0567], ["Ga", 0.667, 0.166, 0.0567], ["Ga", 0.8329, 0.4983, 0.0586], ["Ga", 0.0034, 0.8362, 0.0572], ["Ga", 0.9998, 0.3326, 0.0572], ["N", 0.0, 0.5, 0.0716], ["N", 0.1667, 0.8333, 0.0716], ["N", 0.0, 0.0, 0.0716], ["N", 0.1667, 0.3333, 0.0716], ["N", 0.3333, 0.6667, 0.0716], ["N", 0.3333, 0.1667, 0.0716], ["N", 0.5, 0.5, 0.0716], ["N", 0.6667, 0.8333, 0.0716], ["N", 0.5, 0.0, 0.0716], ["N", 0.6667, 0.3333, 0.0716], ["N", 0.8333, 0.6667, 0.0716], ["N", 0.8333, 0.1667, 0.0716], ["Ga", 0.0, 0.5, 0.1149], ["Ga", 0.1667, 0.8333, 0.1149], ["Ga", 0.0, 0.0, 0.1149], ["Ga", 0.1667, 0.3333, 0.1149], ["Ga", 0.3333, 0.6667, 0.1149], ["Ga", 0.3333, 0.1667, 0.1149], ["Ga", 0.5, 0.5, 0.1149], ["Ga", 0.6667, 0.8333, 0.1149], ["Ga", 0.5, 0.0, 0.1149], ["Ga", 0.6667, 0.3333, 0.1149], ["Ga", 0.8333, 0.6667, 0.1149], ["Ga", 0.8333, 0.1667, 0.1149], ["N", 0.1667, 0.6667, 0.129], ["N", 0.3333, 1.0, 0.129], ["N", 0.1667, 0.1667, 0.129], ["N", 0.3333, 0.5, 0.129], ["N", 0.5, 0.8333, 0.129], ["N", 0.5, 0.3333, 0.129], ["N", 0.6667, 0.6667, 0.129], ["N", 0.8333, 1.0, 0.129], ["N", 0.6667, 0.1667, 0.129], ["N", 0.8333, 0.5, 0.129], ["N", 0.0, 0.8333, 0.129], ["N", 1.0, 0.3333, 0.129], ["Ga", 0.1667, 0.6667, 0.1723], ["Ga", 0.3333, 1.0, 0.1723], ["Ga", 0.1667, 0.1667, 0.1723], ["Ga", 0.3333, 0.5, 0.1723], ["Ga", 0.5, 0.8333, 0.1723], ["Ga", 0.5, 0.3333, 0.1723], ["Ga", 0.6667, 0.6667, 0.1723], ["Ga", 0.8333, 1.0, 0.1723], ["Ga", 0.6667, 0.1667, 0.1723], ["Ga", 0.8333, 0.5, 0.1723], ["Ga", 0.0, 0.8333, 0.1723], ["Ga", 1.0, 0.3333, 0.1723], ["N", 0.0, 0.5, 0.1865], ["N", 0.1667, 0.8333, 0.1865], ["N", 0.0, 0.0, 0.1865], ["N", 0.1667, 0.3333, 0.1865], ["N", 0.3333, 0.6667, 0.1865], ["N", 0.3333, 0.1667, 0.1865], ["N", 0.5, 0.5, 0.1865], ["N", 0.6667, 0.8333, 0.1865], ["N", 0.5, 0.0, 0.1865], ["N", 0.6667, 0.3333, 0.1865], ["N", 0.8333, 0.6667, 0.1865], ["N", 0.8333, 0.1667, 0.1865], ["Ga", 0.0, 0.5, 0.2298], ["Ga", 0.1667, 0.8333, 0.2298], ["Ga", 0.0, 0.0, 0.2298], ["Ga", 0.1667, 0.3333, 0.2298], ["Ga", 0.3333, 0.6667, 0.2298], ["Ga", 0.3333, 0.1667, 0.2298], ["Ga", 0.5, 0.5, 0.2298], ["Ga", 0.6667, 0.8333, 0.2298], ["Ga", 0.5, 0.0, 0.2298], ["Ga", 0.6667, 0.3333, 0.2298], ["Ga", 0.8333, 0.6667, 0.2298], ["Ga", 0.8333, 0.1667, 0.2298], ["N", 0.1667, 0.6667, 0.2439], ["N", 0.3333, 1.0, 0.2439], ["N", 0.1667, 0.1667, 0.2439], ["N", 0.3333, 0.5, 0.2439], ["N", 0.5, 0.8333, 0.2439], ["N", 0.5, 0.3333, 0.2439], ["N", 0.6667, 0.6667, 0.2439], ["N", 0.8333, 1.0, 0.2439], ["N", 0.6667, 0.1667, 0.2439], ["N", 0.8333, 0.5, 0.2439], ["N", 0.0, 0.8333, 0.2439], ["N", 1.0, 0.3333, 0.2439], ["H", 0.3333, 1.0, 0.2665], ["H", 0.1667, 0.1667, 0.2665], ["H", 0.3333, 0.5, 0.2665], ["H", 0.5, 0.8333, 0.2665], ["H", 0.6667, 0.6667, 0.2665], ["H", 0.6667, 0.1667, 0.2665], ["H", 0.8333, 0.5, 0.2665], ["H", 0.0, 0.8333, 0.2665], ["H", 1.0, 0.3333, 0.2665], ["Sc", 0.1442, 0.8941, 0.8582], ["O", 0.8336, 0.6664, 0.6633], ["O", 0.6819, 0.1297, 0.8999], ["O", 0.1565, 0.8078, 0.6607], ["O", 0.1629, 0.8066, 0.9559], ["Sc", 0.9882, 0.3151, 0.6863], ["Sc", 0.8077, 0.338, 0.8065], ["O", 0.5521, 0.0146, 0.958], ["O", 0.317, 0.6073, 0.8984], ["O", 0.7193, 0.1845, 0.838], ["O", 0.6464, 0.3495, 0.9618], ["O", 0.6218, 0.7864, 0.9015], ["Y", 0.8648, 0.8907, 0.8741], ["O", 0.3044, 0.1178, 0.7665], ["O", 0.6142, 0.3177, 0.7235], ["Y", 0.1661, 0.5382, 0.8616], ["Y", 0.4834, 0.1901, 0.6849], ["O", 0.8692, 0.8452, 0.7117], ["O", 0.2545, 0.2429, 0.8148], ["O", 0.5221, 0.673, 0.7156], ["O", 0.6299, 0.2967, 0.7845], ["O", 0.9091, 0.8771, 0.7699], ["Y", 0.2932, 0.2322, 0.8669], ["Y", 0.1566, 0.5614, 0.9375], ["O", 0.488, 0.9121, 0.8407], ["Sc", 0.1667, 0.6609, 0.686], ["O", 0.8567, 0.3076, 0.721], ["Y", 0.1145, 0.9818, 0.7942], ["O", 0.3514, 0.6718, 0.9611], ["O", 0.8013, 0.6001, 0.7807], ["O", 0.019, 0.0024, 0.6601], ["Sc", 0.4968, 0.6613, 0.9382], ["Y", 0.7646, 0.7524, 0.8064], ["Sc", 0.1657, 0.1599, 0.6862], ["O", 0.126, 0.7937, 0.7735], ["Sc", 0.0439, 0.174, 0.8194], ["O", 0.9619, 0.4862, 0.9607], ["Y", 0.6713, 0.4687, 0.864], ["O", 0.9025, 0.0743, 0.9009], ["O", 0.0516, 0.1486, 0.7733], ["Sc", 0.6279, 0.4487, 0.7561], ["O", 0.5064, 0.0297, 0.6588], ["Sc", 0.2618, 0.2795, 0.7564], ["O", 0.6546, 0.3561, 0.9022], ["O", 0.825, 0.1895, 0.7813], ["Sc", 0.992, 0.6435, 0.8085], ["O", 0.2154, 0.2084, 0.9114], ["O", 0.4553, 0.4185, 0.7778], ["Sc", 0.3387, 0.8514, 0.8105], ["Sc", 0.9047, 0.7241, 0.7434], ["Sc", 0.426, 0.2223, 0.8032], ["O", 0.6655, 0.3377, 0.6609], ["Sc", 0.8987, 0.0018, 0.738], ["O", 0.7106, 0.9873, 0.7328], ["Y", 0.4754, 0.3317, 0.9324], ["O", 0.4937, 0.5016, 0.959], ["O", 0.9776, 0.8048, 0.826], ["O", 0.0181, 0.8437, 0.8927], ["O", 0.0138, 0.6781, 0.7136], ["O", 0.8576, 0.1738, 0.9568], ["Sc", 0.4934, 0.6343, 0.8723], ["O", 0.4742, 0.4547, 0.8872], ["Sc", 0.9976, 0.3064, 0.7534], ["Y", 0.8102, 0.4724, 0.6939], ["Y", 0.5012, 0.8077, 0.7472], ["O", 0.4945, 0.0324, 0.7164], ["Y", 0.787, 0.3234, 0.935], ["O", 0.3375, 0.1498, 0.9587], ["Y", 0.6501, 0.9951, 0.6835], ["O", 0.2949, 0.7549, 0.725], ["O", 0.3194, 0.1809, 0.6589], ["O", 0.5792, 0.7497, 0.7889], ["Y", 0.6942, 0.9836, 0.9321], ["O", 0.0428, 0.3262, 0.8408], ["O", 0.1328, 0.4848, 0.7148], ["O", 0.8301, 0.1646, 0.6618], ["O", 0.3202, 0.3098, 0.7147], ["O", 0.7288, 0.5834, 0.7227], ["O", 0.0018, 0.4146, 0.8998], ["Y", 0.3465, 0.5028, 0.6916], ["O", 0.2094, 0.4316, 0.7666], ["Y", 0.6575, 0.1682, 0.7471], ["O", 0.1563, 0.3696, 0.9583], ["Y", 0.2869, 0.944, 0.7373], ["O", 0.9921, 0.4879, 0.6639], ["Sc", 0.3797, 0.5527, 0.7953], ["O", 0.2984, 0.0078, 0.8218], ["O", 0.1585, 0.3259, 0.6632], ["Y", 0.1763, 0.9783, 0.9302], ["O", 0.0865, 0.0535, 0.85], ["O", 0.6562, 0.8064, 0.961], ["O", 0.5192, 0.5265, 0.6635], ["O", 0.9858, 0.4806, 0.7801], ["O", 0.5016, 0.2731, 0.8453], ["Sc", 0.0149, 0.8425, 0.6816], ["Sc", 0.0519, 0.1894, 0.9352], ["O", 0.3103, 0.0407, 0.8851], ["Y", 0.8747, 0.2233, 0.8742], ["O", 0.671, 0.836, 0.6614], ["Sc", 0.6782, 0.6897, 0.6882], ["O", 0.0217, 0.1874, 0.7169], ["O", 0.6869, 0.6757, 0.852], ["O", 0.4957, 0.9759, 0.7782], ["O", 0.3514, 0.5575, 0.8381], ["O", 0.8383, 0.9802, 0.8289], ["O", 0.1634, 0.9967, 0.7099], ["O", 0.0257, 0.0206, 0.9571], ["Sc", 0.1603, 0.6049, 0.7533], ["O", 0.8564, 0.4915, 0.8363], ["Y", 0.5223, 0.0967, 0.8679], ["Y", 0.6658, 0.998, 0.8102], ["O", 0.312, 0.6471, 0.6623], ["O", 0.1644, 0.7187, 0.8387], ["O", 0.3175, 0.6909, 0.7828]]}, "definitions": "The barrier for holes is the channel's valence edge less the insulator's, and that for electrons is the insulator's conduction edge less the channel's. By our own rule, the glass's valence edge passes over one filled level for every 20 anions, which in oxides usually puts it 0.2 to 0.7 eV under the highest, and with nitrogen can put it further. Its conduction edge passes over up to as many empty levels that are spread over fewer than ten atoms.", "run_times": ["r²SCAN and HSE06 on the channel's crystal (4 atoms): 11 s on 16 vCPUs (Intel Xeon).", "melt, quench and vibrations of the glass with PET-MAD, 6 runs (100 atoms): 1,968 to 2,043 s each on 4 vCPUs (AMD EPYC).", "r²SCAN relaxation of the glass in the DFT code, 6 runs (100 atoms): 74 to 296 s each on 16 vCPUs (AMD EPYC).", "levels of the glass in the DFT code, once with HSE06 and twice with dielectric-dependent PBE0, 6 runs (100 atoms): 212 to 437 s each on 16 vCPUs (AMD EPYC, Intel Xeon).", "melt and quench of the insulator on the channel with PET-MAD, 10 runs (282 atoms): 798 to 1,576 s each on 16 vCPUs (AMD EPYC, Intel Xeon).", "r²SCAN relaxation of the stack in the DFT code, 10 runs (372 atoms): 363 to 992 s each on 16 vCPUs (AMD EPYC, Intel Xeon)."]}